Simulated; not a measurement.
{"formula": "Rb2BaTa2O7", "space_group": "I4/mmm", "property": "spin–orbit splittings at the band edges", "method": {"name": "r²SCAN with spin–orbit coupling", "program": "dft", "known_error": "In our tests on 11 semiconductors with no atom heavier than tellurium, r²SCAN's split-off energies were typically 5% under the measured ones (in Carrier and Wei, arXiv:cond-mat/0403409), while its gaps are usually too narrow, and its spin splittings have had only one test against measurement (Sakano et al., arXiv:1205.3005)."}, "notes": ["The bands, and so the gap, were made self-consistent with spin–orbit coupling, with no atom moved.", "The crystal has an inversion, which with time reversal keeps every level twofold, so no band's spins are split.", "Coordinates of k are in the reciprocal axes of the conventional cell.", "The remaining notes are on the crystal's structure and ground state.", "The gap in r²SCAN is typically 20 to 30% too narrow, by our tests."], "structure": {"cell": {"a": 4.031, "c": 22.737}, "sites": [["Rb", "4e", 0, 0, 0.1931], ["Ba", "2a", 0, 0, 0], ["Ta", "4e", 0, 0, 0.405], ["O", "2b", 0, 0, 0.5], ["O", "4e", 0, 0, 0.3239], ["O", "8g", 0, 0.5, 0.0881]], "relaxed_in": "r²SCAN", "starting_structure": "a calculated one, made by putting other elements into a structure from the Materials Project or the Crystallography Open Database and relaxing it with the learned potential PET-OMat"}, "values": {"r²SCAN_gap_without_the_coupling_eV": 2.6, "r²SCAN_gap_with_the_coupling_eV": 2.59, "valence_top_at": "near k = (0.5, 0.5, 0.08)", "conduction_bottom_at": "Γ", "valence_spin_splitting_meV": 0, "valence_spin_splitting_coefficient_α_eV_Å": 0, "conduction_spin_splitting_meV": 0, "conduction_spin_splitting_coefficient_α_eV_Å": 0}, "ground_state": {"method": "r²SCAN", "program": "dft", "energy_above_hull_meV_per_atom": 0, "magnetic_order": "none"}, "notes_on_the_results": {"notes": ["Without the coupling, neither edge is a threefold level that lies clear of the other bands, so no split-off energy is given."]}, "run_times": {"this_property": ["r²SCAN+SOC single point with band energies (12 atoms, 49 k-points, with a search for the band edges over many further k-points): 21 s on 16 vCPUs (Intel Xeon)."]}}